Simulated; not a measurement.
{"formula": "Cu2HfTeSe2", "space_group": "C2/m", "property": "relaxed structure and formation energy", "method": {"name": "r²SCAN", "program": "dft", "known_error": "On compounds other than oxides and halides in our tests, it missed measured formation enthalpies by 0.06 eV per atom and volumes by 1.6% on average. Its competing phases and elements may have used any of our builds. Put on one zero, their energies agreed within 0.13 meV per atom in nine of ten, but about one magnetic run in fifty ended in another state."}, "notes": ["A learned potential took the relaxation's first steps, and DFT finished it. No distortion of lower symmetry was looked for, except any that an order of spins or orbitals brings, so the crystal may be unstable against one.", "The values with spin–orbit coupling rest on a further run, with no atom moved. All the others leave it out.", "The hull is built from a list of measured and predicted phases of these elements, in the same method. Most of those were relaxed by a learned potential and then loosely by DFT, which in a few left the potential's cell as it was.", "In our tests the cohesive energies of 22 transition metals missed by 0.4 eV per atom on average, and a compound carries its elements' errors in proportion.", "A label such as Cu1 counts that element's sites, in the structure's order.", "Our list of phases has no other structure of this formula, so none was compared.", "r²SCAN puts Cu's and Ag's filled d levels too high, so such a compound's gap is typically 0.6 to 1.1 eV too narrow, and can close."], "caution": "Some of these results are doubtful; see the notes after them.", "structure": {"cell": {"a": 19.753, "b": 3.922, "c": 6.958, "beta": 98.68}, "sites": [["Cu", "4i", 0.0498, 0, 0.1477], ["Cu", "4i", 0.2887, 0, 0.5572], ["Hf", "4i", 0.3477, 0, 0.9534], ["Te", "4i", 0.0805, 0, 0.7994], ["Se", "4i", 0.2462, 0, 0.2147], ["Se", "4i", 0.4102, 0, 0.6604]], "relaxed_in": "r²SCAN", "before_relaxation": {"source": "a calculated one from the Open Quantum Materials Database", "space_group": "C2/m", "cell": {"a": 19.725, "b": 3.924, "c": 6.981, "beta": 97.46}, "sites": [["Cu", "4i", 0.0493, 0, 0.1535], ["Cu", "4i", 0.2898, 0, 0.5544], ["Hf", "4i", 0.348, 0, 0.9459], ["Te", "4i", 0.0828, 0, 0.8041], ["Se", "4i", 0.2462, 0, 0.2131], ["Se", "4i", 0.4123, 0, 0.6511]]}}, "values": {"formation_energy_eV_per_atom": -0.734, "energy_above_hull_meV_per_atom": 81, "cohesive_energy_eV_per_atom": 4.31, "band_gap_eV": 0.33, "gap_is_direct": false, "least_direct_gap_eV": 0.58, "density_g_per_cm3": 7.37, "volume_Å3_per_atom": 22.2, "magnetic_order": "none", "formation_energy_with_spin_orbit_eV_per_atom": -0.73, "band_gap_with_spin_orbit_eV": 0.28, "least_direct_gap_with_spin_orbit_eV": 0.54, "dimensions_of_bonding": 3, "is_polar": false, "nearest_neighbours_Å": {"Cu–Se": 2.4, "Hf–Se": 2.54, "Cu–Te": 2.59}, "neighbours": {"Cu1": "2 Se at 2.44 Å, 2 Te at 2.59 and 2.65 Å, 1 Cu at 2.62 Å and 2 Hf at 2.98 Å [CuSe₂Te₂ tetrahedron, angles 100 to 120°]", "Cu2": "4 Se (2 at 2.40 and 2 at 2.68 Å), 2 Cu at 2.54 Å and 1 Hf at 2.83 Å [CuSe₄ tetrahedron, uneven bonds, angles 94 to 120°]", "Hf": "4 Se (1 at 2.54, 2 at 2.83 and 1 at 2.90 Å), 3 Cu (1 at 2.83 and 2 at 2.98 Å) and 2 Te at 2.84 Å [HfSe₄Te₂ octahedron, uneven bonds, angles 78 to 103°]", "Te": "2 Cu at 2.59 and 2.65 Å and 2 Hf at 2.84 Å", "Se1": "3 Cu (1 at 2.40 and 2 at 2.68 Å) and 3 Hf (2 at 2.83 and 1 at 2.90 Å)", "Se2": "3 Cu (1 at 2.40 and 2 at 2.44 Å) and 1 Hf at 2.54 Å"}, "shortest_distances_of_other_pairs_Å": {"Hf–Hf": 3.92}, "lowest_mixture_of_other_formulas": [{"formula": "HfSe2", "space_group": "P-3m1", "share_of_atoms": 0.5, "formation_energy_eV_per_atom": -1.554, "structure_is_from": "the Materials Project"}, {"formula": "Cu7Te4", "space_group": "P-3m1", "share_of_atoms": 0.458, "formation_energy_eV_per_atom": -0.081, "structure_is_from": "OQMD"}, {"formula": "Cu", "share_of_atoms": 0.042}], "energy_above_that_mixture_meV_per_atom": 81}, "notes_on_the_results": {"notes": ["With a gap as narrow as this crystal's, r²SCAN can put the wrong valley lowest, as it does in Ge.", "Through its 2 Te and 2 Se, Cu1 shares edges with 1 Cu and 2 Hf, and corners with 4 Cu (Cu–Se–Cu 107 to 113°) and 2 Hf. Through its 4 Se, Cu2 shares a face with 1 Hf, edges with 2 Cu, and corners with 4 Cu (Cu–Se–Cu 94 to 113°) and 7 Hf. Through its 2 Te and 4 Se, Hf shares a face with 1 Cu, edges with 2 Cu and 4 Hf, and corners with 9 Cu.", "The formation energy is relative to fcc Cu, hcp Hf, trigonal Te and trigonal Se.", "No moments survive from a start with parallel spins.", "The band gap is indirect, from Γ to the zone-boundary point k = (0, 0, 0.5). The least direct gap lies at the zone-boundary point k = (0, 0, 0.5). Here k is in the reciprocal axes of the conventional cell."]}, "run_times": {"relaxation_and_ground_state": ["The learned potential PET-MAD, first guess at the structure, which DFT may not use (12 atoms): 16 s on 4 vCPUs (AMD EPYC).", "r²SCAN single point, 6 runs (12 atoms): from 13 s (60 k-points, light settings) to 36 s (160 k-points) on 4 vCPUs (Intel Xeon), summing to 2.3 min.", "r²SCAN relaxation (12 atoms, 100 k-points, 6 steps): 17 s on 16 vCPUs (Intel Xeon).", "r²SCAN single point with band energies (12 atoms, 96 k-points, bands at 139 k-points): 30 s on 16 vCPUs (Intel Xeon).", "r²SCAN single point with band energies (12 atoms, 96 k-points, bands at 21 k-points): 33 s on 4 vCPUs (Intel Xeon).", "r²SCAN+SOC single point with band energies (12 atoms, 60 k-points, bands at 11 k-points): 12 s on 16 vCPUs (AMD EPYC).", "Together these used 28 vCPU-minutes."]}}